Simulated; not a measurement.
{"formula": "MgIn2S4", "space_group": "Fd-3m", "property": "point defect", "of": {"defect": "In vacancy"}, "method": {"name": "r²SCAN supercell at one k-point, searched from several starting structures in PBEsol, corrected for its size, and set against HSE06's band edges", "program": "VASP 6.6.1, with our DFT code for the band edges and the permittivity, and pydefect 0.10.1 for the correction"}, "notes": ["The remaining notes are on the crystal's structure and ground state.", "The gap in r²SCAN is typically 20 to 30% too narrow, by our tests."], "caution": "Some of these results are doubtful; see the notes after them.", "values": {"host_band_gap_eV": 2.75, "stable_charges": [3, 2, 1, -1, -3], "further_charges_may_be_stable": true, "transition_levels": [{"charges": "+3/+2", "above_valence_band_eV": 0.61, "below_conduction_band_eV": 2.13}, {"charges": "+2/+1", "above_valence_band_eV": 0.75, "below_conduction_band_eV": 2.0}, {"charges": "+1/-1", "above_valence_band_eV": 1.4, "below_conduction_band_eV": 1.35}, {"charges": "-1/-3", "above_valence_band_eV": 1.71, "below_conduction_band_eV": 1.04}], "formation_energy_with_fermi_level_at_valence_band_top_eV": {"+3": 0.29, "+2": 0.91, "+1": 1.66, "-1": 4.45, "-3": 7.86}, "formation_energy_with_fermi_level_in_mid_gap_eV": 3.03, "growth_for_these_energies": {"favours_the_defect": "most", "chemical_potentials_from_elements_at_0_K_eV": {"In": -1.98}, "in_equilibrium_with": ["elemental S", "solid MgS from the Materials Project"]}, "opposite_growth": {"chemical_potentials_from_elements_at_0_K_eV": {"In": -0.24}, "in_equilibrium_with": ["solid MgS from the Materials Project", "solid InS from the Materials Project"], "adds_to_formation_energy_eV": 1.74}, "unpaired_electrons": {"+3": 0, "+2": 1, "+1": 0, "-1": 0, "-3": 0}}, "structure": {"origin_choice": 2, "cell": {"a": 10.8}, "sites": [["Mg", "8a", 0.125, 0.125, 0.125], ["In", "16d", 0.5, 0.5, 0.5], ["S", "32e", 0.257, 0.257, 0.257]], "relaxed_in": "r²SCAN", "starting_structure": "a calculated one from the Materials Project"}, "ground_state": {"method": "r²SCAN", "program": "our DFT code", "energy_above_hull_meV_per_atom": 0, "magnetic_order": "none"}, "notes_on_the_results": {"notes": ["Charges from +3 to −3 were calculated, in a supercell of 56 atoms whose images lie 10.8 Å apart. There, at one mean-value k-point, away from Γ, VASP relaxed 43 defect structures with PBEsol, and then, with r²SCAN, the best at each charge that the defect held. A relaxation stops, often at its first step in the second functional, once it is predicted to gain under 4 meV more in the first or 8 meV in the second, and that gain is counted. One that runs out of steps may have up to 50 meV left. The size correction (after Kumagai and Oba) uses a static permittivity of 11.4.", "Aligned by the mean electrostatic potential, HSE06's valence-band top lies 0.38 eV below r²SCAN's, and its conduction-band bottom 0.17 eV above r²SCAN's, whose gap is 2.20 eV with the supercell's settings. Unless it is said below, a deep level stays put while those edges move, so its depth changes by that edge's shift.", "The level (+1/−1) is where those two charges cross, but the charge 0 may be stable between them, since its hole might trap itself in so polar a crystal, and no distortion that would trap it was calculated. The charge of +1 may not be stable at all, since the state at a charge of 0 may lie lower. The level (−1/−3) takes more than one electron at once, but there the charge −2 lies 0.03 eV higher with its hole self-trapped (and its self-interaction taken out), so near that a negative U isn't shown.", "At a charge of −3, its 6 nearest S (at first 2.63 Å away) move about 0.1 Å outwards. At a charge of −1, its 6 nearest S (at first 2.63 Å away) move by up to 0.1 Å outwards and 0.4 Å inwards, and two S have formed a bond of 2.10 Å. At a charge of +1, one S atom nearby moves 2.3 Å, into the empty site, and then has 2 S at 2.07 to 2.15 Å. At a charge of +2, with one unpaired electron and 84% of the atoms' spin on two S, one S atom nearby moves 2.6 Å, into the empty site, and then has 2 S at 2.09 to 2.15 Å. At a charge of +3, one S atom nearby moves 3.1 Å, into the empty site, and then has 3 S at 2.07 to 2.16 Å.", "The following capture's numbers are only for information, and aren't settled, since one of its two states is never stable. At a charge of −2 the defect can capture an electron from the conduction-band bottom, which frees 1.08 eV. The atoms then move, by 2.8 amu^½ Å in mass-weighted distance, and give 0.46 eV to phonons, so the emission peaks at 0.62 eV. Of that relaxation, 0.17 eV is the correction for the cell's size, mostly for the ions' polarisation beyond it. The motion and its forces are only those within the cell. By the forces that set off that motion, the phonons' mean energy is 27 meV, and so the Huang–Rhys factor is 17. That makes the band 0.26 eV wide at half its height in the cold, and 0.38 eV at 300 K. The two states' parabolas cross 0.21 eV up, which is the classical barrier to capture without light. Any error in HSE06's gap passes into these energies. This capture is at the level (−2/−3), 1.67 eV above the valence-band top and 1.08 eV below the conduction-band bottom. That isn't among the levels above, since the state at a charge of −2 misses being stable by 0.03 eV where it comes nearest. In that state the hole traps itself. 67% of its orbital is on one S. The S's bond to Mg, of 2.38 Å, lengthens by 0.09 Å, and its 2 bonds to In, of 2.53 Å, lengthen by 0.14 Å.", "At a charge of 0 and −1 at least one starting structure didn't settle, or rearranged the whole cell, and is left out. At a charge of −1 or above, the vacancy's holes can bond the anions around it in many ways. So further starting structures brought those anions together, or moved one towards the empty site. The most promising new structures, if any, were also relaxed in r²SCAN, and count where it finds them clearly lower. A still lower one isn't ruled out.", "These further numbers aren't settled. A state at a charge of 0 isn't counted, since this method can't put a further, loosely held hole on the same footing as the trapped first one. If it is counted, then by r²SCAN's own states, at +3, +2, +1, 0, −1, −2 and −3, without the trapped one, the metastable (0/−1) lies 0.95 eV above the valence-band top.", "With the Fermi level at the valence-band top, the formation energy is 6.19 eV at a charge of −2. By these runs that charge is never stable.", "With the Fermi level less than 0.13 eV below the conduction-band bottom its energy is below zero, so it would form until it had pushed the Fermi level back.", "The size correction reaches 2.1 eV, so the energy at a charge of −3 is less sure. The charge +2 is stable by only 0.07 eV, which is within this method's error, so it may not be stable at all. At a charge of +3 it has in effect become S on In's site beside a vacancy of S. No barrier to that change was calculated, so a plain vacancy may persist, with other levels. Only the nearest neighbours are listed, so longer bonds may be left out. HSE06 often makes so wide a gap too narrow, by a few tenths of an eV or, in the widest, by over 2 eV, so levels may lie further from one edge or both than is given, and one just inside the true gap may be missed. The edges' error also passes into the formation energies of charged states, and of those with a shallow or localised carrier.", "The remaining notes are on the crystal's structure and ground state.", "Only estimates put some other structures of this formula higher, so one may still be lower. They rest partly on a stored DFT result in our DFT code's r²SCAN+rVV10, shifted by a fit to the scale of our DFT code's r²SCAN, and partly on a structure that a learned potential relaxed, and DFT didn't."], "on_the_method": {"known_error": "This sort of defect wasn't checked systematically, but donors' levels deeper than 0.1 eV were 0.4 eV from measured ones on average, and anion vacancies' 0.6 eV; formation energies were 0.5 eV off for Schottky and Frenkel pairs, nearly all in halides, and a like calculation of neutral oxygen vacancies was 0.8 eV off."}}, "run_times": {"this_property": ["Our DFT code, r²SCAN single point (14 atoms, 3×3×3 k-mesh): 3 s on 4 vCPUs (Intel Xeon 6975P-C).", "Our DFT code, HSE06 single point with band energies (14 atoms, 3×3×3 k-mesh, bands at 1 k-point): 76 s on 16 vCPUs (AMD EPYC).", "Our DFT code, r²SCAN single point with band energies (14 atoms, 4×4×4 k-mesh, bands at 4 k-points): 6 s on 4 vCPUs (AMD EPYC).", "Our DFT code, r²SCAN DFPT Γ-point phonons, permittivity and Born charges with their ground state (14 atoms, 4×4×4 k-mesh, further k-points of its own for the field's response): 32 s on 16 vCPUs (AMD EPYC).", "pydefect, finite-size charge corrections, 54 runs: 1 to 6 s each on 4 vCPUs (AMD EPYC), summing to 2.4 min.", "Its runs, timed or not, include those on the perfect crystal, and any on an element, but not those behind its hull of competing phases."]}}